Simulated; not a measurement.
{"formula": "Y2Hf2O5Se2", "space_group": "I4/mmm", "property": "Seebeck coefficient against doping and temperature", "of": {"carriers": "holes"}, "method": {"name": "Boltzmann equation at a constant relaxation time, on r²SCAN's bands with spin–orbit coupling", "program": "The DFT code and BoltzTraP2 26.3.1", "known_error": "In our only tests with gaps over 1 eV in r²SCAN, on three oxides and TiCoSb, whose gaps reach 2.2 eV, it fell short of all 14 measured coefficients, typically by a third. Our checks add no k-points between the lines that a note describes, so a value can occasionally be off by several times what they show, above all where many bands cross near an edge, as in a supercell."}, "notes": ["Each mass is that of one parabolic band with as many holes and the same conductivity or Seebeck coefficient.", "While one sign of carrier conducts, the coefficient depends on how the relaxation time changes with energy, and not on its length. The second set of values has scattering in proportion to the density of states, which in doped crystals missed measurements by more, nearly always falling short, and sometimes had the wrong sign.", "Doping only moves the Fermi level in the static crystal's bands, which is crude at 10²¹ per cm³. Phonon drag and polarons are left out, and whether the crystal can be so doped or so heated isn't calculated.", "The remaining notes are on the crystal's structure and ground state.", "The gap in r²SCAN is typically 20 to 30% too narrow, by our tests.", "With spin–orbit coupling a gap in r²SCAN is usually too narrow, so it needn't be nearer the real one than the gap without."], "caution": "Some of these results are doubtful; see the notes after them.", "structure": {"cell": {"a": 3.944, "c": 24.362}, "sites": [["Y", "4e", 0, 0, 0.3343], ["Hf", "4e", 0, 0, 0.0796], ["O", "2a", 0, 0, 0], ["O", "8g", 0, 0.5, 0.1031], ["Se", "4e", 0, 0, 0.2065]], "relaxed_in": "r²SCAN", "starting_structure": "a calculated one, made by putting other elements into a structure from the Materials Project or the Crystallography Open Database and relaxing it with the learned potential PET-OMat"}, "values": {"net_doping_per_cm3": [1e+18, 1e+19, 1e+20, 1e+21], "seebeck_coefficient_microvolt_per_K": {"300 K": [470, 272, 85, 19], "600 K": [536, 338, 147, 54], "900 K": [590, 392, 202, 91]}, "seebeck_coefficient_with_scattering_by_density_of_states_microvolt_per_K": {"300 K": [460, 261, 68, -34], "600 K": [509, 310, 111, -34], "900 K": [543, 345, 146, -11]}, "seebeck_coefficient_by_axis_microvolt_per_K": {"a": {"300 K": [470, 272, 85, 16], "600 K": [536, 338, 147, 51], "900 K": [588, 391, 201, 88]}, "c": {"300 K": [null, null, 616, 162], "600 K": [1018, 815, 573, 182], "900 K": [902, 702, 483, 187]}}, "conductivity_over_relaxation_time_1e18_per_ohm_m_s": {"300 K": [0.046, 0.45, 4.0, 16], "600 K": [0.038, 0.38, 3.4, 15], "900 K": [0.031, 0.31, 2.8, 15]}, "conductivity_over_relaxation_time_by_axis_1e18_per_ohm_m_s": {"a": {"300 K": [0.068, 0.68, 6.0, 23], "600 K": [0.058, 0.57, 5.1, 23], "900 K": [0.046, 0.46, 4.2, 22]}, "c": {"300 K": [null, null, 0.00024, 1.0], "600 K": [6.4e-05, 0.00068, 0.012, 1.2], "900 K": [0.00033, 0.0034, 0.043, 1.2]}}, "fermi_level_below_the_valence_band_top_eV": {"300 K": [-0.09, -0.03, 0.07, 0.33], "600 K": [-0.22, -0.1, 0.05, 0.31], "900 K": [-0.38, -0.2, 0.0, 0.29]}, "conductivity_mass_in_electron_masses": {"300 K": [0.62, 0.62, 0.7, 1.8], "600 K": [0.73, 0.74, 0.82, 1.8], "900 K": [0.91, 0.92, 1.0, 1.9]}, "seebeck_mass_in_electron_masses": {"300 K": [0.84, 0.82, 0.64, 0.65], "600 K": [0.69, 0.69, 0.64, 0.91], "900 K": [0.7, 0.7, 0.7, 1.1]}, "highest_power_factor_over_relaxation_time_1e10_W_per_m_K2_s": {"300 K": 4.2, "600 K": 7.6, "900 K": 12}, "doping_at_that_power_factor_per_cm3": {"300 K": 3e+19, "600 K": 7e+19, "900 K": 1e+21}, "seebeck_coefficient_at_that_power_factor_microvolt_per_K": {"300 K": 175, "600 K": 174, "900 K": 91}, "with_a_coefficient_of_at_least_100_microvolt_per_K": {"highest_power_factor_over_relaxation_time_1e10_W_per_m_K2_s": {"900 K": 12}, "doping_at_that_power_factor_per_cm3": {"900 K": 2e+20}, "seebeck_coefficient_at_that_power_factor_microvolt_per_K": {"900 K": 161}}, "gap_of_these_bands_eV": 2.46}, "ground_state": {"method": "r²SCAN", "program": "dft", "energy_above_hull_meV_per_atom": 35, "magnetic_order": "none"}, "notes_on_the_results": {"notes": ["The bands have a gap of 2.46 eV, against a gap of 2.60 eV without spin–orbit coupling.", "The sums count the calculated bands' states within 1.2 eV of the band edges, with BoltzTraP2's limit on the Fermi function's argument (fd._FD_XMAX) set to 60. For the second set, our script finds the mean squared velocity at each energy in bins of 0.005 meV, on up to eight randomly shifted k-meshes.", "BoltzTraP2 interpolated the bands from 222 k-points that symmetry leaves distinct, and misses further points near the edges by about 1 meV. The crystal's lattice planes lie up to 12.2 Å apart, so each k-point near a band edge was put on a line of 16 across the zone, at right angles to those planes. As a check, the sums were repeated with lines of half as many, and with a Fourier series that is smoother from one line to the next, each time with other random shifts. That changes the given tables of Seebeck coefficients and conductivities by 5% or less, with a coefficient's size taken as at least 86 μV/K and at most 500. Any that it changes by over 5%, or doesn't give, is null, as is an axis's coefficient wherever its conductivity is. So is any mass or power factor that rests on one, or itself changes by over 10%, or whose best doping isn't settled.", "The values without an axis are for grains of all orientations side by side. It can conduct under 5% as well along c as it does at best, so the coefficient there is of little use.", "The highest power factor is sought among the dopings of 10¹⁷ to 10²¹ per cm³ that give the coefficient the carriers' own sign, and leave the Fermi level within 0.5 eV of the gap. At 900 K it is still rising at one of those limits. At 900 K its coefficient is under 100 μV/K in size, so the carriers' own conduction of heat would leave a poor thermoelectric."]}, "run_times": {"this_property": ["r²SCAN+SOC single point with band energies, 3 runs (11 atoms, 49 k-points): from 15 s (bands at 36 k-points) to 23 s (bands at 40 k-points) on 16 vCPUs (Intel Xeon), summing to 54 s.", "r²SCAN+SOC single point with band energies (11 atoms, 49 k-points, bands at 142 k-points): 2.2 min on 4 vCPUs (Intel Xeon).", "BoltzTraP2, band interpolation and Boltzmann transport, 3 runs (11 atoms, 9 bands): from 20 s to 27 s (both of those: 222 irreducible k-points) on 4 vCPUs (Intel Xeon), summing to 70 s.", "Together these used 28 vCPU-minutes."]}}